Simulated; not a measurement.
{"formula": "SrAuSi3", "space_group": "I4mm", "property": "sound speeds, the Debye temperature, and rough estimates of the thermal conductivity", "method": {"name": "Christoffel's equation for sound, starting from the crystal as relaxed in vdW-DF-cx", "program": "VASP 6.6.1", "run_in": "vdW-DF-cx", "by_quantity": ["Debye temperature, longitudinal speed of sound, transverse speed of sound: vdW-DF-cx, from the elastic constants"], "in_general": "The elastic constants, from strained cells in the ground state's own method, give the speeds and the Debye temperature. Cahill's model gives the conductivity of a glass, and Slack's formula a rough one for the crystal, with no scattering calculated and the anharmonicity guessed from Poisson's ratio. In our test on 51 measured crystals, with r²SCAN's elastic constants, Slack's was typically off by a factor of 2.6, either way. The ground state's own program gives the stresses. Our own scripts fit the elastic constants to them, and apply the published formulas."}, "values": {"longitudinal_sound_speed_of_a_polycrystal_in_km/s": 4.81, "shear_sound_speed_of_a_polycrystal_in_km/s": 2.61, "Debye_mean_of_the_sound_speeds_in_km/s": 2.9, "highest_sound_speed_in_any_direction_in_km/s": 5.01, "lowest_sound_speed_in_any_direction_in_km/s": 2.31, "acoustic_impedance_of_a_polycrystal_in_MRayl": 30.7, "Debye_temperature_from_the_elastic_constants_in_K": 322, "least_lattice_thermal_conductivity_at_300_K_by_Cahill's_model_in_W/(m_K)": 0.72, "lattice_thermal_conductivity_at_300_K_by_Slack's_formula_in_W/(m_K)": null}, "structure": {"cell": {"a": 4.425, "c": 9.813}, "sites": [["Sr", "2a", 0, 0, 0], ["Au", "2a", 0, 0, 0.3663], ["Si", "2a", 0, 0, 0.6206], ["Si", "4b", 0, 0.5, 0.2432]], "relaxed_in": "vdW-DF-cx", "starting_structure": "a calculated one from the Materials Project"}, "notes_on_the_results": {"notes": ["Sound, from the elastic constants by VASP's vdW-DF-cx: in a polycrystal 4.81 km/s lengthwise and 2.61 in shear, from a bulk modulus of 89.8 GPa, a shear modulus of 43.4 GPa and a density of 6.38 g/cm³. Its acoustic impedance is 30.7 MRayl.", "The three waves' speeds in km/s are 4.59, 2.96 and 2.42 along a; 4.80, 2.96 and 2.96 along c. Over all directions they range from 2.31 to 5.01.", "Debye temperature: 322 K, from a mean speed of 2.90 km/s, which is over the single crystal's directions and weights the slowest waves most.", "Cahill's model gives 0.72 W/(m K) at 300 K for the conductivity that its lattice would have as a glass, which is roughly the least that it could have.", "In vdW-DF-cx it is a metal, whose electrons carry and scatter heat, so Slack's estimate is left out."]}, "run_times": {"this_calculation": ["The learned potential PET-OMat, finite-difference Hessian to precondition DFT's relaxation, 4 runs (5 atoms): 12 to 13 s each on 4 vCPUs (AMD EPYC), summing to 49 s.", "VASP, vdW-DF-cx relaxation in a fixed cell for the elastic constants, 4 runs (5 atoms, 15×15×15 k-mesh, 3 steps): 5.2 to 14 min each on 16 vCPUs, summing to 37 min.", "Together these used 10 vCPU-hours."]}}